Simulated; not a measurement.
{"formula": "K2SrGeCl6", "space_group": "R3", "property": "Bader charges", "method": {"name": "r²SCAN+rVV10, with Bader's analysis of the density", "program": "our DFT code", "known_error": "In our tests on over 100 crystals, our DFT code's and VASP's mean charges of an element differed by 0.01 e in the median, and by about 0.3 e at most, in perchlorates, where our DFT code's match a calculation with all the electrons."}, "notes": ["A Bader charge is not an oxidation state: in a salt it's usually smaller, and in an alloy it also counts how the atoms share the space.", "Our own script averages the atoms' charges, and gives any maximum of the density on a bond between two like atoms of a non-metal or metalloid to those atoms.", "The remaining notes are on the crystal's structure and ground state.", "The gap of a halide in r²SCAN+rVV10 is typically 25 to 35% too narrow, by our tests."], "structure": {"cell": {"a": 7.511, "c": 18.369}, "sites": [["K", "3a", 0, 0, 0], ["K", "3a", 0, 0, 0.4995], ["Sr", "3a", 0, 0, 0.2235], ["Ge", "3a", 0, 0, 0.7206], ["Cl", "9b", 0.0688, 0.3362, 0.795], ["Cl", "9b", 0.0828, 0.72, 0.3004]], "relaxed_in": "r²SCAN+rVV10", "starting_structure": "a calculated one from the Alexandria database"}, "values": {"mean_charges_e": {"K": 0.87, "Sr": 1.61, "Ge": 1.22, "Cl": -0.76}, "mean_basin_volumes_Å3": {"K": 22.3, "Sr": 18.6, "Ge": 16.4, "Cl": 35.8}}, "ground_state": {"method": "r²SCAN+rVV10", "program": "our DFT code", "energy_above_hull_meV_per_atom": 76, "magnetic_order": "none"}, "run_times": {"this_property": ["Our DFT code, r²SCAN+rVV10 single point with Bader charges (10 atoms, 5×5×5 k-mesh): 34 s on 4 vCPUs (Intel Xeon)."]}}